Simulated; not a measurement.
{"formula": "Sr2Pb2EuCu3O8", "space_group": "P4/mmm", "property": "magnetic ground state among collinear orders", "method": {"name": "r²SCAN+U (U = 3 eV on Cu)", "program": "dft", "known_error": "It can choose the wrong order, or give one to a crystal that really has none, and on three antiferromagnets of divalent Cu in our tests, r²SCAN with a U made the strongest coupling 1.3 to 1.9 times the measured one. Its competing phases and elements may have used one too. Put on one zero, their energies agreed within 0.13 meV per atom in nine of ten, but about one magnetic run in fifty ended in another state."}, "notes": ["The moments are spins alone, and a site's is that within a sphere whose radius is about 0.4 of its atom's shortest bond.", "A label such as Cu2 counts that element's sites, in the structure's order.", "The values with spin–orbit coupling rest on a further run, with no atom moved and the spins started along c. All the others leave it out.", "r²SCAN puts Eu's filled 4f levels too high, which narrows the gap of a compound of divalent Eu or closes it, and its volume can be 5% too small. It also binds trivalent Eu too weakly, by about 0.6 eV for each Eu atom beyond its usual error, in our test against measurement.", "Beside the open 4f shell of trivalent Ce, Eu or Yb, the gap in r²SCAN+U usually opens at the 4f levels, and was 4 to 8 times too narrow in our tests on five oxides.", "Where Cu is beyond divalent, the gap and the moments can be false: r²SCAN with a U gave both to LaCuO₃, whose films are paramagnetic metals (Wang et al., arXiv:2504.07369, 2025)."], "caution": "Some of these results are doubtful; see the notes after them.", "structure": {"cell": {"a": 3.822, "c": 15.867}, "sites": [["Sr", "2g", 0, 0, 0.2209], ["Pb", "2h", 0.5, 0.5, 0.3868], ["Eu", "1a", 0, 0, 0], ["Cu", "1b", 0, 0, 0.5], ["Cu", "2h", 0.5, 0.5, 0.1073], ["O", "2g", 0, 0, 0.3828], ["O", "2h", 0.5, 0.5, 0.2515], ["O", "4i", 0, 0.5, 0.0948]], "relaxed_in": "r²SCAN+U (U = 3 eV on Cu)", "starting_structure": "a calculated one from the Materials Project"}, "values": {"magnetic_order": "antiferromagnetic", "kind_of_order_is_decided_in_this_method": true, "net_moment_μB_per_formula_unit": 0.0, "site_moments_μB": {"Eu": [6.03, -6.03], "Cu2": [0.59, -0.59]}, "with_spin_orbit": {"sizes_of_spin_moments_μB": {"Eu": 5.99, "Cu": {"from": 0.0, "to": 0.59}}}, "without_it_on_the_same_k_points": {"sizes_of_spin_moments_μB": {"Eu": 6.03, "Cu": {"from": 0.0, "to": 0.59}}}, "list_of_orders": [{"order": "the ground state's order (spins opposed in all of the Cu2–Cu2 pairs at 3.46 Å, all at 3.82 Å, all at 12.44 Å and half of the Cu2–Eu pairs at 3.21 Å)", "energy_meV_per_magnetic_atom": -112}, {"order": "spins opposed in none of the Cu2–Cu2 pairs at 3.46 Å, all at 3.82 Å, none at 12.44 Å and half of the Cu2–Eu pairs at 3.21 Å", "energy_meV_per_magnetic_atom": -110}, {"order": "spins opposed in all of the Cu2–Cu2 pairs at 3.46 Å, half at 3.82 Å, all at 12.44 Å and half of the Cu2–Eu pairs at 3.21 Å", "energy_meV_per_magnetic_atom": -54}, {"order": "parallel spins (0.5 μB on Cu)", "energy_meV_per_magnetic_atom": 0}]}, "ground_state": {"method": "r²SCAN+U", "program": "dft", "energy_above_hull_meV_per_atom": 6}, "notes_on_the_results": {"notes": ["By their coarse meshes of k-points, the list's energies can be several meV off.", "Its Eu has a moment of about 6 μB, which marks it as trivalent, or nearly so. The real trivalent ion has no moment in its ground state, since its orbital moment, which is left out here, cancels its spin. r²SCAN+U also puts its one empty majority-spin 4f level at or just above the Fermi level, which closes any real gap or makes it far too narrow.", "Cu spins are opposed in all of the Cu2–Cu2 pairs at 3.40 Å and in all at 3.82 Å. Eu spins are opposed in all of the Eu–Eu pairs at 3.82 Å and in none at 5.41 Å. The pairs of Cu spins that O bridges at over 140° are Cu–O–Cu at 3.82 Å (168°), all opposed.", "This is the lowest state found from 11 collinear starts. The list's distances and energies, per magnetic atom, are from rougher runs with fewer k-points, on the structure relaxed from parallel spins. With the two compared states relaxed and with the full k-points, this state lies 115 meV per magnetic atom below parallel spins. The list leaves out further states, from −54 up. The atoms that count as magnetic here are all of the Eu and 2/3 of the Cu.", "The electrons with a U may settle in several states, and this is the lowest that a search found in this cell.", "The ground state's band edges weren't searched for again with spin–orbit coupling, so its gap with that may be too wide."]}}